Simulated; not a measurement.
{"formula": "Mn2P2O7", "space_group": "C2/m", "property": "magnetic ground state among collinear orders", "method": {"name": "r²SCAN+U (U = 1.7 eV on Mn)", "program": "dft", "known_error": "On oxides and halides with a U in our tests, it told rightly whether a magnet has a net moment or is an antiferromagnet in 158 of 184, missed measured ordered moments by 0.3 μB on average, and gave an order to 10 of 11 that really have none."}, "notes": ["The moments are spins alone, and a site's is that within a sphere whose radius is about 0.4 of its atom's shortest bond.", "A label such as O3 counts that element's sites, in the structure's order.", "In our tests on oxides of divalent Mn or Ni, the gap in r²SCAN with a U was mostly too narrow, by up to 1.8 eV."], "caution": "Some of these results are doubtful; see the notes after them.", "structure": {"cell": {"a": 6.646, "b": 8.599, "c": 4.55, "beta": 102.64}, "sites": [["Mn", "4g", 0, 0.3086, 0], ["P", "4i", 0.2167, 0, 0.4089], ["O", "2c", 0, 0, 0.5], ["O", "4i", 0.3733, 0, 0.7078], ["O", "8j", 0.226, 0.1472, 0.2257]], "relaxed_in": "r²SCAN+U (U = 1.7 eV on Mn)", "starting_structure": "a calculated one from the Materials Project"}, "values": {"magnetic_order": "antiferromagnetic", "kind_of_order_is_decided_in_this_method": true, "net_moment_μB_per_formula_unit": 0.0, "site_moments_μB": {"Mn": [4.26, -4.26], "O3": [0.03, -0.03]}, "list_of_orders": [{"order": "the ground state's order (spins opposed in all of the Mn–Mn pairs at 3.29 Å, none at 3.47 Å and none at 4.55 Å)", "energy_meV_per_magnetic_atom": -2.5}, {"order": "spins opposed in none of the Mn–Mn pairs at 3.29 Å, none at 3.47 Å and all at 4.55 Å", "energy_meV_per_magnetic_atom": -1.9}, {"order": "spins opposed in none of the Mn–Mn pairs at 3.29 Å, half at 3.47 Å and all at 4.55 Å", "energy_meV_per_magnetic_atom": -1.0}, {"order": "spins opposed in all of the Mn–Mn pairs at 3.29 Å, none at 3.47 Å and all at 4.55 Å", "energy_meV_per_magnetic_atom": -0.9}, {"order": "parallel spins", "energy_meV_per_magnetic_atom": 0}]}, "ground_state": {"method": "r²SCAN+U", "program": "dft", "energy_above_hull_meV_per_atom": 0}, "notes_on_the_results": {"notes": ["By their coarse meshes of k-points, the list's energies can be several meV off.", "Spins are opposed in all of the Mn–Mn pairs at 3.29 Å and in none at 3.47 Å. The spins form alternating (011) layers, 2.0 Å apart.", "This is the lowest state found from 12 collinear starts. The list's distances and energies, per Mn, are from rougher runs with fewer k-points, on the structure relaxed from parallel spins. With the full k-points, and relaxed only where that promised a gain, this state lies 2.5 meV per Mn below parallel spins. The list leaves out further states, from −0.6 up."]}}